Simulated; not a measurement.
{"formula": "Hf2FePtBi2", "space_group": "I-42d", "property": "orbital make-up of the electronic states", "method": {"name": "r²SCAN, with Löwdin's projections of the states", "program": "our DFT code", "known_error": "In our tests on 61 crystals, our DFT code and VASP agreed within 0.05 eV on a centre and 1 point on a share nine times in ten, but another choice of orbitals often changes a share by 10 to 60% of itself, and typically moves a centre by 0.1 eV, or by 0.3 for an early metal's d and 0.7 for a metal's p."}, "notes": ["Our DFT code projects the states on free atoms' orbitals, made orthogonal by Löwdin's method, and our own script averages over energy, so counts and shares are approximate.", "A shell's centre is the mean energy of the middle 80% of its filled states, over all its element's atoms, and its marks are the means around their 10% and 90% points. Its count includes its share of the bonds, so a formally empty shell has one too.", "Energies are from the valence-band top, and states are counted down to −12 eV, or −17 for Hf 5d, Bi 6s and Bi 6p. A shell may have gaps between its marks, so its centre is a mean and needn't be a level. Weight in a distant band can pull a mark far out, and the centre too.", "The shares of the highest filled and the lowest empty state are means over any states that are degenerate with them. Those within 0.3 eV can differ, since a flatter band nearby can outweigh that state.", "The rest of the states lies in shells that aren't named, such as most elements' outer s, or in no orbital, as between the atoms. At the lowest empty state it is so large that the named shells are a poor description. Most metals' empty p shells aren't projected on, so their neighbours' counts and shares take in part of that weight.", "These states are calculated without spin–orbit coupling, which would split Bi 6p, Hf 5d and Pt 5d.", "The remaining notes are on the crystal's structure and ground state.", "r²SCAN puts the magnetic metals Cr, Fe and Co too low in energy beside many of their compounds, so one that has been made can seem unstable, most of all where that element is among its competing phases.", "Without spin–orbit coupling, the gap in r²SCAN of a compound of Pb, Bi or Po can be far wider than the real one, as it is in PbTe and Bi₂Te₃."], "structure": {"cell": {"a": 6.345, "c": 12.552}, "sites": [["Hf", "8d", 0.2452, 0.25, 0.125], ["Fe", "4a", 0, 0, 0], ["Pt", "4b", 0, 0, 0.5], ["Bi", "8d", 0.773, 0.25, 0.125]], "relaxed_in": "r²SCAN", "starting_structure": "a calculated one from the Open Quantum Materials Database"}, "values": {"filled_shells": {"Hf 5d": {"electrons_per_atom": 3.0, "centre_eV": -2.28, "lower_mark_eV": -6.7, "upper_mark_eV": -0.4}, "Fe 3d": {"electrons_per_atom": 7.2, "centre_eV": -0.95, "lower_mark_eV": -2.5, "upper_mark_eV": -0.3}, "Pt 5d": {"electrons_per_atom": 8.9, "centre_eV": -4.23, "lower_mark_eV": -5.3, "upper_mark_eV": -2.5}, "Bi 6s": {"electrons_per_atom": 1.6, "centre_eV": -11.81, "lower_mark_eV": -12.4, "upper_mark_eV": -8.4}, "Bi 6p": {"electrons_per_atom": 3.5, "centre_eV": -3.65, "lower_mark_eV": -6.0, "upper_mark_eV": -1.4}}, "shares_within_0.3_eV_of_the_valence_band_top_percent": {"Fe 3d": 59, "Hf 5d": 24, "Bi 6p": 8, "Pt 5d": 1, "the rest": 7}, "shares_within_0.3_eV_of_the_conduction_band_bottom_percent": {"Bi 6s": 34, "Hf 5d": 14, "Fe 3d": 6, "Bi 6p": 5, "Pt 5d": 1, "the rest": 39}, "shares_of_the_highest_filled_state_percent": {"Fe 3d": 70, "Hf 5d": 12, "Bi 6p": 7, "Pt 5d": 2, "Bi 6s": 1, "the rest": 8}, "shares_of_the_lowest_empty_state_percent": {"Bi 6s": 45, "Bi 6p": 6, "Fe 3d": 2, "the rest": 47}}, "ground_state": {"method": "r²SCAN", "program": "our DFT code", "energy_above_hull_meV_per_atom": 111, "magnetic_order": "none"}, "run_times": {"this_property": ["Our DFT code, r²SCAN single point with density of states (12 atoms, 5×5×5 k-mesh, 10×10×10 k-mesh for the density of states): 69 s on 16 vCPUs (Intel Xeon)."]}}